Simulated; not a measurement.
{"material": "Al0.67Sc0.33N with Gd on 2.08% of the cation sites, stress-free", "series": ["Wurtzites with 1 Gd on cation sites, in a cell of 48 formula units, stress-free: the host changes", "Al0.67Sc0.33N with 1 X on cation sites, in a cell of 48 formula units, stress-free: the element X changes", "Al0.67Sc0.33N with n Gd on cation sites, in a cell of 48 formula units, stress-free: the number n changes"], "method": "Plane-wave PAW DFT in our DFT code, with static nuclei, in a neutral periodic cell of 48 formula units, Al31Sc16GdN48. Structures were searched with the learned potential PET-MAD, which also proposed the steps, and relaxed on r²SCAN+rVV10's forces at the k-point (¼, ¼, ¼). Values in r²SCAN, PBEsol and LDA are each relaxed again in that functional, on its own lattice, and HSE06's are single points on the r²SCAN+rVV10 structures. Energies, gaps and charges are taken on four k-points that include Γ, after a search for lower electronic states, which also tries spin in the main method, and in the others if the gap is narrow. A gap is between the last filled and the first empty level there, a defect's included. The smooth cutoff is centred at 570 eV, or 510 eV in HSE06. The cell's size and c/a are free, and it keeps its hexagonal shape. The cations are in one fixed quasi-random arrangement. The 4f shell of Gd is held in the core. Coordinations are Hoppe's effective ones, with their weighted bond lengths. The dopants' and vacancies' sites aren't searched again in the reversed state, so it can differ in energy. Uniform reversal is a climbing elastic band on which the columns of atoms along c are held in step. The atoms are otherwise free. A barrier is its top over the starting state. That top wasn't tested for a second unstable direction, so a lower way may lie beside it. The polarisation is half the charge that a reversal moves along c, by Berry phases. Those phases, and the images' and the reversed state's energies, are at (¼, ¼, ¼). The steepest slope is the field along c at which the band's own path would run downhill throughout. Nothing is relaxed in a field, so it only estimates the intrinsic coercive field. Real films switch by nuclei and moving walls, at lower fields. The free path holds no atoms, and its barrier depends on the cell's size. It was searched with PET-MAD, on which its way between the saddles rests. The other methods have only the saddle that is highest in the main one.", "known_errors": ["The checks against measurements give mean differences, for r²SCAN+rVV10 unless another method is named. Our marks were set beforehand. A value's is in brackets, and changes between compositions or stresses have to be within 50% of their size, with 80% going the right way.", "The polarisation, against the remanent one of AlScN, AlBN, AlYN, AlGdN, GaScN and ZnMgO films: 7% off on 15 values (mark 10%); the changes are 37% off; 6 of 6 go the right way. This met our marks.", "The steepest slope of a uniform reversal's energy against its polarisation, in stress-free cells, against alloy films' coercive fields: 4.0 times as large on 9 values (mark 50%). This missed our marks. In clamped AlScN it's 6 times. Films switch by nuclei and moving walls.", "That slope's relative changes, against those of coercive fields: the changes are 39% off; 12 of 14 go the right way. This met our marks.", "Barriers have no measured values. Other dopants weren't checked, nor the effects of vacancies.", "VASP's r²SCAN+rVV10 differs by 1% on 6 barriers (of 228 meV per formula unit on average).", "In undoped crystals, on 24 barriers (of 409 meV per formula unit on average), the differences from the RPA are 3% for r²SCAN+rVV10, 4% for r²SCAN, 8% for PBEsol, 4% for LDA and 2% for HSE06.", "The free path is searched twice, the second time harder, and the lower sound one is kept. ", "Our DFT code warns that the Berry phases' mesh is coarse, but 2×2×4 k-points changed 7 polarisations by 0.2% at most.", "Another quasi-random arrangement of the dopants changed 12 uniform barriers by 4% on average, and 19 meV per formula unit at most."], "starting_state": {"r²SCAN+rVV10": {"a_A": 3.278, "c_A": 5.005, "c_over_a": 1.527, "mean_u": 0.396, "least_and_most_buckling_of_a_column_A": [0.34, 0.63], "volume_per_cation_site_A3": 23.28, "by_element": {"Al": {"coordination": 4.0, "bond_A": 1.91, "bader_charge_e": 2.49}, "Sc": {"coordination": 4.0, "bond_A": 2.076, "bader_charge_e": 1.88}, "Gd": {"coordination": 3.9, "bond_A": 2.22, "bader_charge_e": 1.83}, "N": {"coordination": 3.8, "bond_A": 1.953, "bader_charge_e": -2.27}}}, "gap_eV": {"r²SCAN+rVV10": 3.71, "HSE06": 4.54}}, "uniform_reversal": {"by the layered hexagonal structure": {"motion": "Each buckled layer flattens, and buckles the other way.", "barrier_meV_per_formula_unit": {"r²SCAN+rVV10": 89.8, "r²SCAN": 98.7, "PBEsol": 61.0, "LDA": 55.5, "HSE06": 88.7}, "polarisation_uC_per_cm2": {"r²SCAN+rVV10": 109.0, "r²SCAN": 109.8, "PBEsol": 106.9, "LDA": 107.1}, "steepest_slope_as_a_field_there_and_back_MV_per_cm": {"r²SCAN+rVV10": [12.8, 13.2], "r²SCAN": [13.9, 14.3], "PBEsol": [9.2, 9.7], "LDA": [8.7, 9.1]}, "reversed_state's_energy_meV_per_formula_unit": {"r²SCAN+rVV10": 5.8, "r²SCAN": 5.5, "PBEsol": 5.4, "LDA": 6.2}, "r²SCAN+rVV10": {"anions'_mean_travel_against_the_cations_A": 1.05, "effective_charge_of_an_anion_over_that_travel_e": -3.02, "images": {"charge_switched_uC_per_cm2": [0.0, 7.5, 17.2, 31.3, 50.9, 77.2, 116.5, 145.4, 170.2, 188.5, 201.6, 210.9, 218.0], "energy_meV_per_formula_unit": [0.0, 6.0, 22.3, 48.0, 74.0, 84.9, 83.0, 89.3, 78.0, 52.9, 28.4, 12.0, 5.8], "largest_force_left_eV_per_A": 0.06}}, "top": {"r²SCAN+rVV10": {"a_A": 3.417, "c_A": 4.415, "c_over_a": 1.292, "mean_u": 0.5326, "least_and_most_buckling_of_a_column_A": [-0.17, -0.1], "volume_per_cation_site_A3": 22.33, "by_element": {"Al": {"coordination": 4.2, "bond_A": 1.952, "bader_charge_e": 2.51}, "Sc": {"coordination": 4.6, "bond_A": 2.106, "bader_charge_e": 1.88}, "Gd": {"coordination": 4.8, "bond_A": 2.24, "bader_charge_e": 1.82}, "N": {"coordination": 4.2, "bond_A": 1.998, "bader_charge_e": -2.28}}}, "gap_eV": {"r²SCAN+rVV10": 1.92, "HSE06": 2.73}}}}, "lowest_free_path_found": {"search": "PET-MAD relaxed 10 paths, towards 1 reversed state. The one that was kept, by its r²SCAN+rVV10 top, began as the route by the layered hexagonal structure, taken by single columns. It has 21 high summits in PET-MAD, of which r²SCAN+rVV10 refined 1.", "barrier_meV_per_formula_unit": {"r²SCAN+rVV10": 66.3, "r²SCAN": 63.0, "PBEsol": 63.5, "HSE06": 61.2}, "r²SCAN+rVV10": {"barrier_eV_per_cell": 3.18, "barrier_over_the_lowest_uniform_one": 0.74, "columns_at_the_top": {"under a fifth of the way": 13, "on their way": 1, "over four fifths of the way": 10}}, "top": {"r²SCAN+rVV10": {"a_A": 3.295, "c_A": 5.027, "c_over_a": 1.526, "mean_u": 0.4824, "least_and_most_buckling_of_a_column_A": [-0.61, 0.64], "volume_per_cation_site_A3": 23.63, "by_element": {"Al": {"coordination": 3.9, "bond_A": 1.903, "bader_charge_e": 2.49}, "Sc": {"coordination": 4.0, "bond_A": 2.082, "bader_charge_e": 1.89}, "Gd": {"coordination": 4.4, "bond_A": 2.254, "bader_charge_e": 1.87}, "N": {"coordination": 3.7, "bond_A": 1.949, "bader_charge_e": -2.28}}}, "gap_eV": {"r²SCAN+rVV10": 3.07, "HSE06": 3.91}}}, "changes": {"from": "AlN with Sc on 33.3% of the cation sites, stress-free", "the barrier to uniform reversal by the layered hexagonal structure, in meV per formula unit": {"r²SCAN+rVV10": 8.0, "r²SCAN": 7.5, "PBEsol": 8.3, "LDA": 9.5, "HSE06": 8.4, "methods_agree_on_the_sign": "yes"}, "the barrier on the lowest free path found, in meV per formula unit": {"r²SCAN+rVV10": 6.3, "r²SCAN": 4.9, "PBEsol": 6.6, "HSE06": 4.3, "methods_agree_on_the_sign": "yes"}, "the polarisation that reverses by the layered hexagonal structure, in μC/cm²": {"r²SCAN+rVV10": -1.5, "r²SCAN": -1.5, "PBEsol": -1.5, "LDA": -1.5, "methods_agree_on_the_sign": "yes"}}, "r²SCAN+rVV10_structure_at_the_top_by_the_layered_hexagonal_structure": {"cell_A": [[10.252, 0.0, 0.0], [0.0, 11.838, 0.0], [0.0, 0.0, 8.83]], "fractional_positions": {"Al": "0.9975 0.0110 0.9628; 0.1609 0.2476 0.9601; 0.9974 0.1621 0.2173; 0.9950 0.0076 0.4673; 0.1598 0.2440 0.4695; 0.9945 0.1680 0.7132; 0.1591 0.4110 0.7075; 0.1632 0.9301 0.2158; 0.9924 0.4907 0.4705; 0.9933 0.6659 0.7091; 0.1592 0.9258 0.7134; 0.3306 0.1664 0.2131; 0.5016 0.4155 0.2143; 0.5042 0.2494 0.4597; 0.3340 0.4958 0.9607; 0.5062 0.7448 0.9555; 0.5046 0.9180 0.2171; 0.5082 0.7536 0.4747; 0.5092 0.9156 0.7138; 0.8330 0.2470 0.9571; 0.6705 0.1628 0.2264; 0.6696 0.9997 0.4629; 0.8328 0.2441 0.4732; 0.6702 0.1629 0.7064; 0.8310 0.4129 0.7081; 0.6672 0.5013 0.9624; 0.8354 0.9270 0.2228; 0.6692 0.4974 0.4685; 0.8276 0.7573 0.4722; 0.6733 0.6675 0.7063; 0.8358 0.9240 0.7070", "Sc": "0.1691 0.4029 0.2212; 0.9973 0.4902 0.9570; 0.1653 0.7592 0.9611; 0.1645 0.7601 0.4728; 0.3348 0.9969 0.9680; 0.5068 0.2511 0.9795; 0.3388 0.0023 0.4672; 0.3329 0.1706 0.7201; 0.5091 0.4145 0.7212; 0.3416 0.6699 0.2169; 0.3352 0.4933 0.4716; 0.3368 0.6681 0.7186; 0.6714 0.0010 0.9706; 0.8237 0.4016 0.2219; 0.8274 0.7580 0.9572; 0.6621 0.6682 0.2254", "Gd": "0.9962 0.6682 0.2211", "N": "0.9989 0.0039 0.2356; 0.1630 0.2294 0.2376; 0.9963 0.1668 0.4871; 0.1536 0.4062 0.4842; 0.9964 0.0063 0.7309; 0.1509 0.2516 0.7301; 0.9967 0.1723 0.9796; 0.1761 0.4078 0.9772; 0.9956 0.4837 0.2409; 0.1774 0.7721 0.2316; 0.9863 0.6597 0.4937; 0.1544 0.9330 0.4857; 0.9964 0.4950 0.7192; 0.1549 0.7606 0.7252; 0.9961 0.6642 0.9640; 0.1527 0.9316 0.9817; 0.3385 0.0029 0.2291; 0.5009 0.2481 0.2335; 0.3349 0.1800 0.4797; 0.5140 0.4087 0.4824; 0.3366 0.9895 0.7290; 0.5156 0.2418 0.7342; 0.3228 0.1726 0.9843; 0.5025 0.4274 0.9828; 0.3427 0.4923 0.2323; 0.5022 0.7642 0.2429; 0.3444 0.6725 0.4832; 0.5158 0.9136 0.4863; 0.3217 0.4904 0.7310; 0.5170 0.7540 0.7264; 0.3438 0.6616 0.9741; 0.5046 0.9012 0.9828; 0.6656 0.0015 0.2376; 0.8347 0.2305 0.2437; 0.6652 0.1635 0.4774; 0.8284 0.4095 0.4868; 0.6712 0.0018 0.7263; 0.8301 0.2468 0.7238; 0.6806 0.1703 0.9927; 0.8188 0.4063 0.9750; 0.6563 0.4938 0.2394; 0.8209 0.7719 0.2445; 0.6686 0.6643 0.4849; 0.8350 0.9239 0.4820; 0.6819 0.5079 0.7289; 0.8312 0.7585 0.7173; 0.6599 0.6601 0.9783; 0.8473 0.9275 0.9864"}}, "run_times": ["one route's r²SCAN+rVV10 relaxations and elastic bands in our DFT code, with starts and steps from PET-MAD (96 atoms): 799 s on 8 vCPUs (AMD EPYC).", "a search for paths with PET-MAD, and its r²SCAN+rVV10 saddles in our DFT code, 2 runs (96 atoms): 3,046 to 3,711 s each on 16 vCPUs (AMD EPYC).", "r²SCAN+rVV10 single points in our DFT code, with a search for lower electronic states and Bader charges (96 atoms): 475 s on 16 vCPUs (AMD EPYC).", "the phases, bands and saddle relaxed again in r²SCAN, in our DFT code, with steps from PET-MAD (96 atoms): 714 s on 8 vCPUs (AMD EPYC).", "r²SCAN single points in our DFT code, with a search for lower electronic states (96 atoms): 184 s on 16 vCPUs (AMD EPYC).", "the phases, bands and saddle relaxed again in PBEsol, in our DFT code, with steps from PET-MAD (96 atoms): 417 s on 8 vCPUs (AMD EPYC).", "PBEsol single points in our DFT code, with a search for lower electronic states (96 atoms): 98 s on 16 vCPUs (AMD EPYC).", "the phases, bands and saddle relaxed again in LDA, in our DFT code, with steps from PET-MAD (96 atoms): 580 s on 8 vCPUs (AMD EPYC).", "LDA single points in our DFT code, with a search for lower electronic states (96 atoms): 111 s on 16 vCPUs (AMD EPYC).", "HSE06 single points in our DFT code, with a search for lower electronic states (96 atoms): 37 s on one H200.", "r²SCAN+rVV10 single points in our DFT code, with a search for lower electronic states and Berry phases (96 atoms): 436 s on 16 vCPUs (AMD EPYC).", "r²SCAN single points in our DFT code, with a search for lower electronic states and Berry phases (96 atoms): 175 s on 16 vCPUs (AMD EPYC).", "PBEsol single points in our DFT code, with a search for lower electronic states and Berry phases (96 atoms): 121 s on 16 vCPUs (AMD EPYC).", "LDA single points in our DFT code, with a search for lower electronic states and Berry phases (96 atoms): 164 s on 16 vCPUs (AMD EPYC)."]}